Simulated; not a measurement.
{"formula": "Sc5Ru4Au", "space_group": "P4/mmm", "property": "plasma frequency and Fermi velocity", "method": {"name": "r²SCAN", "program": "The DFT code and BoltzTraP2 26.3.1", "known_error": "In our tests on 28 metals, its plasma frequencies missed the measured ones by 13% in the median and were mostly too high, most of all in the magnets Fe and FeSn, at 1.7 and 2.6 times the measured."}, "notes": ["BoltzTraP2 interpolated the bands from 814 irreducible k-points. The sums over the Fermi surface are at 300 K, without spin–orbit coupling. The plasma frequency is Drude's, unscreened. All electrons are taken to have one mean free path λ, which isn't calculated. Correlations that make electrons heavier are left out."], "structure": {"cell": {"a": 3.232, "c": 16.122}, "sites": [["Sc", "1a", 0, 0, 0], ["Sc", "2g", 0, 0, 0.195], ["Sc", "2g", 0, 0, 0.3875], ["Ru", "2h", 0.5, 0.5, 0.0993], ["Ru", "2h", 0.5, 0.5, 0.2984], ["Au", "1d", 0.5, 0.5, 0.5]], "relaxed_in": "r²SCAN", "starting_structure": "a calculated one from the Open Quantum Materials Database"}, "values": {"plasma_frequency_eV": 5.0, "rms_fermi_velocity_1e5_m_per_s": 5.83, "resistivity_times_mean_free_path_1e-16_ohm_m2": 12.4, "lowest_plasma_frequency_eV": 4.45, "highest_plasma_frequency_eV": 5.94, "resistivity_times_mean_free_path_along_best_axis_1e-16_ohm_m2": 9.87, "resistivity_times_mean_free_path_along_worst_axis_1e-16_ohm_m2": 14.2}, "ground_state": {"method": "r²SCAN", "program": "dft", "energy_above_hull_meV_per_atom": 5, "magnetic_order": "none"}, "notes_on_the_results": {"notes": ["The plasma frequency is 4.45 eV in the ab plane and 5.94 along c, with a root mean square of 5.00. On their own k-mesh, these sums have 0.47 states per eV and atom at the Fermi level.", "The resistivity times λ is 14.2 × 10⁻¹⁶ Ω m² in the ab plane and 9.87 along c, with a harmonic mean of 12.4."]}, "run_times": {"this_property": ["r²SCAN single point with band energies (10 atoms, 288 k-points, bands at 56 k-points): 23 s on 4 vCPUs (AMD EPYC).", "r²SCAN single point with band energies, 6 runs (10 atoms, 288 k-points): from 11 s (bands at 132 k-points) to 24 s (bands at 814 k-points) on 16 vCPUs (AMD EPYC), summing to 94 s.", "BoltzTraP2, band interpolation and Boltzmann transport, 4 runs (10 atoms, 10 bands): from 6 s (56 irreducible k-points) to 13 s (814 irreducible k-points) on 4 vCPUs (AMD EPYC), summing to 34 s.", "Together these used 29 vCPU-minutes."]}}